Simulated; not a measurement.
{"formula": "Sc2Rh5SnSi2", "space_group": "P4/mbm", "property": "plasma frequency and Fermi velocity", "method": {"name": "r²SCAN", "program": "The DFT code and BoltzTraP2 26.3.1", "known_error": "In our tests on 28 metals, its plasma frequencies missed the measured ones by 13% in the median and were mostly too high, most of all in the magnets Fe and FeSn, at 1.7 and 2.6 times the measured."}, "notes": ["BoltzTraP2 interpolated the bands from 190 irreducible k-points. The sums over the Fermi surface are at 300 K, without spin–orbit coupling. The plasma frequency is Drude's, unscreened. All electrons are taken to have one mean free path λ, which isn't calculated. Correlations that make electrons heavier are left out."], "structure": {"cell": {"a": 9.442, "c": 3.495}, "sites": [["Sc", "4g", 0.1743, 0.6743, 0], ["Rh", "2c", 0, 0.5, 0.5], ["Rh", "8j", 0.0718, 0.2139, 0.5], ["Sn", "2a", 0, 0, 0], ["Si", "4g", 0.3768, 0.8768, 0]], "relaxed_in": "r²SCAN", "starting_structure": "a calculated one from the Alexandria database"}, "values": {"plasma_frequency_eV": 3.97, "rms_fermi_velocity_1e5_m_per_s": 5.01, "resistivity_times_mean_free_path_1e-16_ohm_m2": 17.3, "lowest_plasma_frequency_eV": 2.0, "highest_plasma_frequency_eV": 6.28, "resistivity_times_mean_free_path_along_best_axis_1e-16_ohm_m2": 7.4, "resistivity_times_mean_free_path_along_worst_axis_1e-16_ohm_m2": 52.8}, "ground_state": {"method": "r²SCAN", "program": "dft", "energy_above_hull_meV_per_atom": 21, "magnetic_order": "none"}, "notes_on_the_results": {"notes": ["The plasma frequency is 2.00 eV in the ab plane and 6.28 along c, with a root mean square of 3.97. On their own k-mesh, these sums have 0.37 states per eV and atom at the Fermi level.", "The resistivity times λ is 52.8 × 10⁻¹⁶ Ω m² in the ab plane and 7.40 along c, with a harmonic mean of 17.3."]}, "run_times": {"this_property": ["r²SCAN single point with band energies, 5 runs (20 atoms, 144 k-points): from 19 s (bands at 36 k-points) to 1.7 min (bands at 320 k-points) on 16 vCPUs (Intel Xeon), summing to 4.1 min.", "BoltzTraP2, band interpolation and Boltzmann transport, 3 runs (20 atoms, 11 bands): from 2 s (36 irreducible k-points) to 4 s (190 irreducible k-points) on 4 vCPUs (AMD EPYC), summing to 9 s.", "Together these used 66 vCPU-minutes."]}}